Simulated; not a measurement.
{"fragment": "Cu(cyclo[CCHCHCHCH])(P(CH3)3)", "formula": "CuPC8H13", "face": "θ-CuAl₂(001)", "about": "Part of a network of reactions for the thermal atomic layer deposition of CuAl2 on itself. The slab was cut from the crystal at rev-vdW-DF2's lattice (a = 6.044, c = 4.870 Å), and is 7.1 Å thick, with its lowest 55% of atoms held and Al outermost. In rev-vdW-DF2 it had the lowest surface energy of 29 endings of 9 low-index faces that aren't polar, each in its smallest cell, at chemical potentials midway between those of the film's equilibria with its two neighbouring solids. In rev-vdW-DF2's tests of this slab with Cl, CO and an adatom, a finer k-mesh than the energies' moved an energy of adsorption by up to 0.07 eV (5.8%), a wider cell (where the site was the same) by 0.02 eV (1.8%), and more held layers by 0.10 eV (8.0%), where the percentages are of those energies' mean size. The film is taken to be this form of the crystal, though it may grow in another, or be amorphous.", "method": "Plane-wave PAW DFT. rev-vdW-DF2 made the structures and vibrations, from starts that learned potentials proposed, and r²SCAN+rVV10, optB88-vdW and RPBE are single points on those structures. optB88-vdW is close kin to rev-vdW-DF2, so their agreement shows little, and RPBE has no dispersion, so it binds large fragments too weakly. A star marks what is adsorbed. Each fragment is alone in its cell on a clean face, where a film that grows is crowded and rough. Energies are electronic, with no zero-point energy unless they say so. The slab is Al80Cu30, with its lowest 60 atoms held, in a cell of 1.83 nm² by 25 Å, with a dipole correction. Its k-mesh is 2×2 shifted for structures and 3×3 for energies, which are extrapolated from a Gaussian smearing of 0.2 eV. Each energy had a search for lower electronic states. rev-vdW-DF2's also tested for a magnet, and the other methods have spin only where it found one. Free molecules and solids were relaxed in rev-vdW-DF2 too, in cells and meshes of their own, and each method has one cutoff for them and the slab. Atoms count as bonded within 1.22 times the sum of their covalent radii plus 0.1 Å, and hollows of different stacking aren't told apart. Wavenumbers are with the slab held still, so by the reduced mass the stretch of a bond to one of its atoms is too low, by up to about half where that atom is much the lighter.", "search": "The learned potential PET-MAD relaxed 112 starts, which were made by docking it at random sites. It then tried 96 changes to the lowest. Another learned potential relaxed 144 more starts. DFT relaxed 5 of the proposed structures. Its state came from none of those searches' starts, but from a second search or a saddle's descent.", "known_errors": ["Against 9 binding energies of H, O and small molecules on Ru, Rh and Ir, derived from measurements, the mean absolute error was 0.33 eV (29% of the mean size) in rev-vdW-DF2, 0.49 (43%) in r²SCAN+rVV10, 0.33 (29%) in optB88-vdW and 0.29 (25%) in RPBE. In rev-vdW-DF2, all of them were too strong. RPBE's error is mostly that of NH₃ and two alkanes, which it binds too weakly or not at all. In rev-vdW-DF2, 7 differences between them of over 0.2 eV (0.61 on average) were 25% off, and 100% had the right sign. So rev-vdW-DF2 missed our pass mark (0.2 eV and 25%, with differences under 50% off and 85% right in sign). Trends between faces are barely tested. No measured case had a halogen, a precursor or a large ligand, or was on Mo or a compound.", "In all 26 whole reactions that were checked against tabulated enthalpies (of metal halides, carbonyls and RuO₄), all four methods put the way from the gaseous precursor to the film too far uphill, by a mean 1.6 to 1.9 eV a molecule (47% to 57% of the mean size). Their spread doesn't show this error, and how it's shared among the steps is unknown.", "A random 75 early fragments were searched again, about three times as hard and from another seed. In rev-vdW-DF2 that found a state over 0.1 eV lower (3% of a mean formation energy) in 6 of them, by at most 0.8 eV. The larger ones among them had had about 50 to 65 starts on PET-MAD, where later ones have 112."], "first_starts_that_became_something_else_on_PET-MAD": {"Cu(P(CH3)3)* + cyclo[CCHCHCHCH]*": 16, "Cu(cyclo[C(P(CH3)3)CHCHCHCH])*": 6, "Cu(cyclo[CCHCHCHCH])* + P(CH3)3*": 2}, "formation_energy_eV": {"reaction": "Cu(solid) + 8 CH4(g) + PH3(g) → Cu(cyclo[CCHCHCHCH])(P(CH3)3)* + 11 H2(g)", "rev-vdW-DF2": 5.66, "r²SCAN+rVV10": 6.34, "optB88-vdW": 5.54, "RPBE": 7.91, "range": "2.37 eV, 37% of their mean size (0.80 eV without RPBE)", "signs": "agree"}, "in_rev-vdW-DF2": {"bonded": "Cu to 4 Al and 1 Cu; C to 1 Al (×2)", "bonds_to_the_slab_Å": {"Cu1–Cu(s)": [2.42], "Cu1–Al(s)": [2.53, 2.61, 2.71, 2.78], "C15–Al(s)": [2.02], "C16–Al(s)": [2.12]}, "own_bonds_Å": {"Cu1–P6": 2.22, "C2–P6": 1.83, "P6–C7": 1.83, "P6–C11": 1.83, "Cu1–C15": 2.27, "C15–C16": 1.49, "C16–C18": 1.44, "C18–C20": 1.39, "C15–C22": 1.42, "C20–C22": 1.42}, "bader_charge_e": -1.41, "bader_charges_e": {"Cu1": -0.25, "C2": -0.54, "P6": 1.57, "C7": -0.53, "C11": -0.54, "C15": -0.76, "C16": -0.49, "C18": -0.07, "C20": -0.06, "C22": -0.1}, "work_function_eV": {"clean": 4.06, "with_it": 3.4}, "d_band_centre_of_the_bonded_atoms_when_clean_eV": -3.81, "largest_move_of_a_slab_atom_Å": 0.46, "poses_and_their_eV_above_it_on_the_structures_mesh": [["Cu to 4 Al and 1 Cu; C to 1 Al (×2)", 0.0], ["Cu to 4 Al and 1 Cu; C to 1 Al (×2)", 0.2]], "structure_Å": "Cu1 0.00 0.00 1.33; C2 0.92 -0.90 4.45; H3 1.60 -0.04 4.43; H4 1.45 -1.77 4.03; H5 0.62 -1.12 5.48; P6 -0.55 -0.53 3.41; C7 -1.35 0.84 4.32; H8 -0.72 1.73 4.25; H9 -1.51 0.58 5.38; H10 -2.32 1.07 3.85; C11 -1.65 -1.96 3.75; H12 -1.21 -2.87 3.32; H13 -2.62 -1.79 3.27; H14 -1.79 -2.10 4.83; C15 1.82 1.30 1.73; C16 3.06 0.55 2.08; H17 3.10 -0.55 2.06; C18 3.76 1.30 3.08; H19 4.68 0.99 3.57; C20 3.06 2.49 3.31; H21 3.37 3.29 3.98; C22 1.90 2.49 2.50; H23 1.19 3.31 2.43; Cu(s) -0.27 -0.09 -1.07; Al(s) -2.03 1.31 0.10; Al(s) 1.15 1.71 -0.14; Al(s) -1.67 -1.82 0.06; Al(s) 1.44 -1.70 -0.03; Al(s) 4.04 0.73 0.20"}, "doubts": ["Some of these results are doubtful; see the notes after them."], "notes_on_the_results": {"doubts": ["In DFT 2 of its 5 starts didn't stay whole, and the lowest of those became Cu(P(CH3)3)* + cyclo[CCHCHCHCH]*, so this minimum may be a high and short-lived one, whose energy is no guide to how strongly the face binds it."]}, "run_times": ["a search for a fragment's poses with the learned potential PET-MAD (133 atoms): 1,369 s on 16 vCPUs (AMD EPYC).", "relaxations with a learned potential, and not DFT (133 atoms): 44 s on one shared H100.", "rev-vdW-DF2 relaxation of a slab, 6 runs (110 to 133 atoms): 31 to 2,096 s each on 16 vCPUs (AMD EPYC, Intel Xeon).", "rev-vdW-DF2 single point on a slab, with a search for lower electronic states, 3 runs (110 to 133 atoms): 31 to 241 s each on 16 vCPUs (AMD EPYC).", "r²SCAN+rVV10 single point on a slab, with a search for lower electronic states, 2 runs (110 to 133 atoms): 165 to 208 s each on 16 vCPUs (AMD EPYC).", "optB88-vdW single point on a slab, with a search for lower electronic states, 2 runs (110 to 133 atoms): 66 to 79 s each on 16 vCPUs (AMD EPYC).", "RPBE single point on a slab, with a search for lower electronic states, 2 runs (110 to 133 atoms): 41 to 79 s each on 16 vCPUs (AMD EPYC).", "rev-vdW-DF2 force constants of an adsorbate by finite differences in the DFT code, 4 runs (133 atoms): 723 to 2,322 s each on 16 vCPUs (AMD EPYC)."]}